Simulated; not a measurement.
{"formula": "In6S7", "space_group": "P2_1/m", "property": "an insulator's optical gap, which is its quasiparticle gap less the exciton's binding", "method": {"name": "G₀W₀ with the Wannier–Mott model, starting from the crystal as relaxed in r²SCAN", "program": "dft", "as_run": ["Optical gap by G₀W₀, with the Wannier–Mott model in place of the Bethe–Salpeter equation, in the DFT code, from r²SCAN's states on its structure from r²SCAN. Spin–orbit coupling, phonons and the ions' screening are left out."], "by_quantity": ["optical gap: G₀W₀ and the Wannier–Mott model, for the lowest exciton, which may be dark or indirect; with the binding by the Wannier–Mott model"], "in_general": "The lowest singlet exciton's binding energy is taken off G₀W₀'s gap from r²SCAN, which copper can make 1 eV too low. Spin–orbit coupling, phonons and the ions' screening are left out. The result missed 45 measured optical gaps above 3 eV by 0.4 eV on average, against HSE06's 0.8. It was 0.3 eV too high in d⁰ and f⁰ oxides under 5 eV, probably partly because our basis is incomplete, and averaged 0.3 too low above 5 eV. The DFT code calculates the quasiparticle levels and solves the equation. Our own scripts extrapolate both in k-points and basis, subtract the binding from the gap, and use the Wannier–Mott formula for an exciton that is too wide.", "caveats": ["No parameter was fitted to measurement, but r²SCAN is G₀W₀'s usual start here because it came nearest to measured gaps in tests, which may have included this crystal."]}, "notes": ["Optical gap by G₀W₀, with the Wannier–Mott model in place of the Bethe–Salpeter equation, in the DFT code, from r²SCAN's states on its structure from r²SCAN. Spin–orbit coupling, phonons and the ions' screening are left out."], "structure": {"cell": {"a": 9.168, "b": 3.906, "c": 17.39, "beta": 101.98}, "sites": [["In", "2e", 0.0239, 0.25, 0.1035], ["In", "2e", 0.0711, 0.25, 0.6238], ["In", "2e", 0.327, 0.25, 0.9689], ["In", "2e", 0.4719, 0.25, 0.7768], ["In", "2e", 0.6442, 0.25, 0.4531], ["In", "2e", 0.8172, 0.25, 0.6875], ["S", "2e", 0.1163, 0.25, 0.8485], ["S", "2e", 0.1671, 0.25, 0.4971], ["S", "2e", 0.2381, 0.25, 0.2286], ["S", "2e", 0.537, 0.25, 0.0894], ["S", "2e", 0.5583, 0.25, 0.5898], ["S", "2e", 0.7511, 0.25, 0.324], ["S", "2e", 0.8313, 0.25, 0.9675]], "relaxed_in": "r²SCAN", "starting_structure": "a measured one from the Crystallography Open Database"}, "values": {"optical_gap_by_G₀W₀_and_the_Wannier–Mott_model_in_eV": "1.03 (with the binding by the Wannier–Mott model)", "energy_of_the_lowest_direct_exciton_by_G₀W₀_and_the_Wannier–Mott_model_in_eV": 1.03, "excess_of_the_least_direct_gap_over_the_band_gap_by_G₀W₀_before_the_exciton_in_eV": 0, "binding_energy_of_the_exciton_that_the_optical_gap_counts_in_eV": "0.04 (by the Wannier–Mott model)", "band_gap_by_G₀W₀_before_the_exciton_in_eV": 1.07, "is_found_to_have_a_dark_or_weak_lowest_exciton_with_no_bright_line_within_0.4_eV_(counted_as_no_if_its_brightness_isn't_calculated)": false}, "notes_on_the_results": {"notes": ["Band gap by G₀W₀: 1.07 eV, direct, at the zone-boundary point k = (0, 0, 0.5). Here k is in the reciprocal axes of the conventional cell.", "The bands' curvature at r²SCAN's least direct gap suggests an exciton with a radius of 21 Å, too wide for the equation's k-meshes, so the equation wasn't tried. The Wannier–Mott model stands in, with r²SCAN's masses and an electronic permittivity of 8.79 by perturbation theory. It gives a binding energy of 0.04 eV. The exciton's brightness isn't calculated.", "Optical gap: 1.03 eV, with a numerical error of about 0.06 eV.", "Spin–orbit coupling changes r²SCAN's gap by under 0.02 eV, which isn't included."], "on_the_method": {"caveats": ["The bands' curvature at r²SCAN's least direct gap suggests an exciton with a radius of 21 Å, too wide for the equation's k-meshes, so the equation wasn't tried. The Wannier–Mott model stands in, with r²SCAN's masses and an electronic permittivity of 8.79 by perturbation theory. It gives a binding energy of 0.04 eV."], "uncertainty_of_the_calculation": {"optical gap": "0.06 eV"}}}, "run_times": {"this_calculation": ["G₀W₀@r²SCAN quasiparticle energies with their ground state, 3 runs (26 atoms): from 37 s (6 k-points, 1,503 bands, 100 eV screening cutoff) to 82 s (2 k-points, 3,100 bands, 165 eV screening cutoff) on 16 vCPUs, summing to 3.2 min.", "G₀W₀@r²SCAN quasiparticle energies with their ground state, 2 runs (26 atoms, 2 k-points): 42 s (1,503 bands, 100 eV screening cutoff) and 71 s (1,656 bands, 105 eV screening cutoff) on 4 vCPUs (AMD EPYC).", "G₀W₀@r²SCAN quasiparticle energies with their ground state (26 atoms, 2 k-points, 5,967 bands, 260 eV screening cutoff): 2.6 min on 60 vCPUs (AMD EPYC).", "r²SCAN single point with band energies, 3 runs (26 atoms): from 7 s (48 k-points, bands at 6 k-points) to 30 s (72 k-points, bands at 1 k-point) on 16 vCPUs, summing to 63 s.", "r²SCAN DFPT permittivity and Born charges with their ground state (26 atoms, 144 k-points, 896-point k-mesh for the field's response in a reduced basis): 28 min on 32 vCPUs (Intel Xeon).", "r²SCAN+SOC single point with band energies (26 atoms, 24 k-points, with a search for the band edges over many further k-points): 24 s on 16 vCPUs (AMD EPYC).", "Together these used 19 vCPU-hours."]}}